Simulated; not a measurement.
{"property": "charge levels of a point defect", "host": "bulk 2H-MoS₂", "formula": "MoS2", "space_group": "P6_3/mmc", "defect": "a vacancy of S", "symbol": "v_S", "method": "The defects' values and the gaps are calculated by DFT, and not measured. The main ones are the hybrid HSE06's, with r²SCAN's beside them where those were obtained. The program is the DFT code (and for some runs version 0.2.0), a plane-wave PAW code, at 420 eV, with one mean-value k-point in each supercell. In every functional the cell is held at the measured lattice, and the host's sites and the distances between them are r²SCAN's. At each charge r²SCAN relaxed many starts in the small cell (sites, bonds made or broken, spins and random moves), and the best of those in the main cell. HSE06 then relaxed the best few at the charges that might be stable, with further starts where a carrier might settle on one atom. Charged cells have Kumagai and Oba's correction (Phys. Rev. B 89, 195205), by our own code, with the static permittivity. Band edges are the perfect crystal's in the same functional, a hybrid's from a coarse mesh plus r²SCAN's change to a fine one, and they aren't shifted to the measured gap. As a check of the size, r²SCAN's lowest structures were relaxed again in the large cell. There is no spin–orbit coupling, dispersion term or vibrational energy. Each run's spin is collinear and fixed. Open shells with no net spin were tried only on dangling bonds in a covalent crystal, or where some moments had turned over by themselves. Holes on separate anions were mostly tried only with parallel spins, so their net spin is undecided.", "known_error": "Against 60 measured levels of pairs, most of them in Si and none a deep one in an oxide, this method's HSE06 missed by 0.09 eV on average and by at most 0.42, so close levels or spins may be in the wrong order, and 14 of the 60 came out metastable or at or beyond a band's edge. Against 18 measured binding energies HSE06 missed by 0.21 eV on average and by at most 0.74, nearly always binding too strongly. Other functionals' values weren't checked against measurements. Levels in wide-gap oxides and nitrides are probably less sure, since they move with the share of exact exchange. The large cell moved about 95% of r²SCAN's levels and bindings by 0.09 eV or less, though it tends to move a layered host's further. Searching 61 defects again, with three times the random moves, found a lower state in HSE06 for 5 of them, by 0.2 to 0.5 eV, and at 7 of 183 stable charges.", "definitions": "Each charge has the lowest sites, shape and spin that were found for it, so a level may join states on unlike sites. Levels are thermodynamic. Stable charges, structures and unlabelled values are HSE06's. A level at or just beyond an edge is of a localised state, and may lie inside the real gap, above all where HSE06's is too narrow. Another functional's values are for the same charges, from its own valence band, and may lie outside its own gap. They're left out where no such state was obtained in it, or its lowest isn't counted. A state isn't counted if a carrier has over 30% of its weight spread on the far half of the atoms, so shallow, hydrogen-like levels are missing, and such a donor or acceptor shows as charged across the gap. Nor is one in which the host breaks down at an extreme charge, by joining its anions with more holes than the parts bring or by further atoms leaving their sites, though most that have a milder charge's shape do count, as do most pairs with v_O at +2. Such states weren't searched in full. A state's energy is its cell's less the perfect cell's, with its electrons exchanged at the valence band's top and no reservoir for its atoms. Its nearest atoms are in Å from its middle. An atom's moment is the spin in its share of the cell, which can be a neighbour's dangling bond's. A small v is a vacancy.", "notes_with_values_in_HSE06_unless_they_name_another_method": [], "band_gap_eV": {"HSE06": 1.44, "r2SCAN": 1.0}, "stable_charges_in_HSE06": [0, -1, -2], "charge_transition_levels": [{"transition": "(0/-1)", "above_valence_band_eV": {"HSE06": 0.78, "r2SCAN": 0.63, "r2SCAN_in_the_large_cell": 0.61}, "below_conduction_band_in_HSE06_eV": 0.66}, {"transition": "(-1/-2)", "above_valence_band_eV": {"HSE06": 1.41, "r2SCAN": 1.2, "r2SCAN_in_the_large_cell": 1.13}, "below_conduction_band_in_HSE06_eV": 0.02}], "states": [{"method": "HSE06", "charge": 0, "stable_for_fermi_levels_eV": [0.0, 0.78], "net_spin_μB": 0, "structure": "A 3-fold site of S is empty.", "energy_eV": {"HSE06": 905.494}, "of_which_Kumagai_Oba_correction_eV": 0, "nearest_atoms": ["Mo 0.00 -1.77 1.60", "Mo 1.54 0.89 1.59", "Mo -1.54 0.89 1.59", "S 1.55 -2.67 0.03", "S -1.55 -2.67 0.03", "S 1.54 2.68 0.02", "S 3.09 0.00 0.03", "S -1.54 2.68 0.03", "S -3.10 0.00 0.03", "S 0.00 0.01 3.13"], "next_state_found": {"method": "HSE06", "higher_by_eV": {"HSE06": 0.66}, "net_spin_μB": 2, "structure": "A 3-fold site of S is empty. Its largest moments, in μB, are 0.80 on Mo, 0.79 on Mo and 0.17 on Mo."}}, {"method": "HSE06", "charge": -1, "stable_for_fermi_levels_eV": [0.78, 1.41], "net_spin_μB": 1, "structure": "A 3-fold site of S is empty. Its largest moments, in μB, are 0.68 on Mo, 0.67 on Mo and -0.36 on Mo. With opposed moments it may be a broken-symmetry stand-in, in which case the true spin state and the gaps to other spins may differ.", "energy_eV": {"HSE06": 906.272}, "of_which_Kumagai_Oba_correction_eV": 0.237, "nearest_atoms": ["Mo 1.52 0.88 -1.58", "Mo 0.04 -1.82 -1.63", "Mo -1.57 0.95 -1.62", "S 3.08 -0.01 -0.02", "S 1.53 2.68 -0.02", "S -1.53 -2.68 -0.04", "S -3.10 0.02 -0.04", "S 1.56 -2.69 -0.02", "S -1.55 2.70 -0.02", "S -0.02 0.00 -3.13"], "next_state_found": {"method": "HSE06", "higher_by_eV": {"HSE06": 0.42}, "net_spin_μB": 3, "structure": "A 3-fold site of S is empty. Its largest moments, in μB, are 0.96 on Mo, 0.96 on Mo and 0.96 on Mo."}}, {"method": "HSE06", "charge": -2, "stable_for_fermi_levels_eV": [1.41, 1.44], "net_spin_μB": 2, "structure": "A 3-fold site of S is empty. Its largest moments, in μB, are 0.71 on Mo, 0.70 on Mo and 0.70 on Mo.", "energy_eV": {"HSE06": 907.687}, "of_which_Kumagai_Oba_correction_eV": 0.745, "nearest_atoms": ["Mo 0.00 -1.82 -1.63", "Mo 1.58 0.92 -1.63", "Mo -1.58 0.92 -1.63", "S -1.55 -2.67 -0.03", "S 1.55 -2.67 -0.03", "S 3.10 0.00 -0.03", "S -1.55 2.68 -0.03", "S -3.10 0.00 -0.03", "S 1.55 2.69 -0.03", "S 0.00 0.01 -3.14"], "next_state_found": {"method": "HSE06", "higher_by_eV": {"HSE06": 0.3}, "net_spin_μB": 0, "structure": "A 3-fold site of S is empty."}}], "search": {"charges_tried": [-4, -3, -2, -1, 0, 1, 2], "r2SCAN_relaxations_in_the_small_cell": 266, "r2SCAN_relaxations_in_the_main_cell": 14, "HSE06_relaxations": 6}, "host_crystal": {"lattice": "measured (Physical Review B 65, 0921051, 2002), with the atoms relaxed in r²SCAN", "primitive_cell_Å": ["3.1690 0.0000 0.0000", "-1.5845 2.7444 0.0000", "0.0000 0.0000 12.3240"], "atoms_Å": ["Mo 0.0000 1.8296 3.0810", "Mo 1.5845 0.9148 9.2430", "S 0.0000 1.8296 7.6898", "S 1.5845 0.9148 4.6342", "S 1.5845 0.9148 1.5278", "S 0.0000 1.8296 10.7962"], "static_permittivity_in_r2SCAN_xx_yy_zz": [14.9, 14.9, 6.0], "supercells": {"small": {"atoms": 72, "nearest_image_Å": 11}, "main": {"atoms": 120, "nearest_image_Å": 12.7, "matrix": [[4, 0, 0], [0, -1, -1], [3, 5, 0]], "k_point": [0.23, 0.27, 0.25]}, "large": {"atoms": 240, "nearest_image_Å": 17.6}}}, "run_times": ["search of many r²SCAN relaxations, four at a time, in the small cell, 7 runs (71 atoms): 695 to 1,879 s each on 16 vCPUs (AMD EPYC).", "r²SCAN relaxation, in the main cell, 15 runs: 55 to 327 s each on 8 vCPUs (AMD EPYC).", "HSE06 band edges, in the primitive cell (6 atoms): 14 s on 32 vCPUs (AMD EPYC).", "r²SCAN band edges, in the primitive cell, 2 runs (6 atoms): 10 s each on 32 vCPUs (AMD EPYC).", "HSE06 relaxation, in the main cell, 7 runs: 6 to 230 s each on one H100.", "r²SCAN relaxation, in the large cell: 50 s on 32 vCPUs (AMD EPYC).", "r²SCAN relaxation, in the large cell, 3 runs: 5 to 8 s each on one H100."]}